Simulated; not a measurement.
{"formula": "BiReO4", "space_group": "Cmcm", "property": "orbital make-up of the electronic states", "method": {"name": "r²SCAN, with Löwdin's projections of the states", "program": "our DFT code", "known_error": "In our tests on 61 crystals, our DFT code and VASP agreed within 0.05 eV on a centre and 1 point on a share nine times in ten, but another choice of orbitals often changes a share by 10 to 60% of itself, and typically moves a centre by 0.1 eV, or by 0.3 for an early metal's d and 0.7 for a metal's p."}, "notes": ["Our DFT code projects the states on free atoms' orbitals, made orthogonal by Löwdin's method, and our own script averages over energy, so counts and shares are approximate.", "A shell's centre is the mean energy of the middle 80% of its filled states, over all its element's atoms, and its marks are the means around their 10% and 90% points. Its count includes its share of the bonds, so a formally empty shell has one too.", "What a shell has below the lowest energy that is counted, as in the 2s bands of N, O and F, is left out, so its count can be short.", "Energies are from the Fermi level, and states are counted down to −12 eV, or −17 for Bi 6s. A shell may have gaps between its marks, so its centre is a mean and needn't be a level. Weight in a distant band can pull a mark far out, and the centre too.", "Densities of states are of both spins, and are converged to about 5%, except beside narrow peaks and in dips. Those at the Fermi level are averaged over about 0.1 eV, so beside a steep edge they take in its tail.", "The rest of the states lies in shells that aren't named, such as most elements' outer s, or in no orbital, as between the atoms. Most metals' empty p shells aren't projected on, so their neighbours' counts and shares take in part of that weight.", "These states are calculated without spin–orbit coupling, which would split Bi 6p and Re 5d."], "values": {"filled_shells": {"Bi 6s": {"electrons_per_atom": 1.8, "centre_eV": -10.64, "lower_mark_eV": -12.6, "upper_mark_eV": -3.6}, "Bi 6p": {"electrons_per_atom": 1.3, "centre_eV": -5.93, "lower_mark_eV": -8.2, "upper_mark_eV": -2.4}, "Re 5d": {"electrons_per_atom": 4.4, "centre_eV": -5.36, "lower_mark_eV": -9.1, "upper_mark_eV": -0.7}, "O 2p": {"electrons_per_atom": 4.8, "centre_eV": -5.65, "lower_mark_eV": -8.6, "upper_mark_eV": -3.4}}, "states_at_the_fermi_level_per_eV_per_atom": 0.17, "mean_states_per_eV_per_atom_in_ranges_from_the_fermi_level": {"−1.5 to 0 eV": 0.19, "−0.3 to 0 eV": 0.16, "0 to 0.3 eV": 0.3, "0 to 1.5 eV": 0.4}, "shares_at_the_fermi_level_percent": {"Re 5d": 64, "O 2p": 28, "Bi 6p": 6, "the rest": 2}, "states_at_the_fermi_level_per_eV_per_atom_of_its_element": {"Bi 6s": 0.001, "Bi 6p": 0.059, "Re 5d": 0.63, "O 2p": 0.07}}, "structure": {"cell": {"a": 3.834, "b": 15.003, "c": 5.543}, "sites": [["Bi", "4c", 0, 0.3107, 0.25], ["Re", "4c", 0, 0.0828, 0.25], ["O", "4a", 0, 0, 0], ["O", "4c", 0, 0.5893, 0.25], ["O", "8f", 0, 0.1869, 0.0177]], "relaxed_in": "r²SCAN", "starting_structure": "a measured one from the Crystallography Open Database"}, "ground_state": {"method": "r²SCAN", "program": "our DFT code", "energy_above_hull_meV_per_atom": 3, "magnetic_order": "none"}, "notes_on_the_results": {"notes": ["Within 1.5 eV of the Fermi level the density of states, per eV and atom and averaged over about 0.1 eV, is highest (0.54) at +0.40 eV. It stays above half of that from +0.12 to +1.33 eV. Within 1.5 eV of the Fermi level it is lowest (0.16) at −0.45 eV."]}, "run_times": {"this_property": ["Our DFT code, r²SCAN single point with density of states (12 atoms, 700 k-points, 3,888-point k-mesh for the density of states): 43 s on 16 vCPUs (AMD EPYC)."]}}